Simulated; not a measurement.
{"formula": "CoNb3S6", "space_group": "P6_322", "property": "Bader charges", "method": {"name": "r²SCAN, with Bader's analysis of the density", "program": "our DFT code", "known_error": "In our tests on over 100 crystals, our DFT code's and VASP's mean charges of an element differed by 0.01 e in the median, and by about 0.3 e at most, in perchlorates, where our DFT code's match a calculation with all the electrons."}, "notes": ["A Bader charge is not an oxidation state: in a salt it's usually smaller, and in an alloy it also counts how the atoms share the space.", "Our own script averages the atoms' charges, and gives any maximum of the density on a bond between two like atoms of a non-metal or metalloid to those atoms.", "Electrons between the atoms, as in an electride, count as an atom's unless the density has a maximum there.", "The remaining notes are on the crystal's structure and ground state.", "Without a U, r²SCAN can turn an insulating sulfide or selenide with moments into a metal, as r²SCAN did GaV₄S₈ in our tests, though most such metals had no gap in HSE06 either.", "r²SCAN can give a metal moments that are too large, or that the real one lacks, and can choose the wrong order."], "caution": "The crystal's structure or ground state is in some doubt; see the notes after the results.", "values": {"mean_charges_e": {"Co": 0.89, "Nb": 1.61, "S": -0.95}, "mean_basin_volumes_Å3": {"Co": 10.3, "Nb": 13.0, "S": 20.9}}, "structure": {"cell": {"a": 5.802, "c": 11.982}, "sites": [["Co", "2c", "1/3", "2/3", 0.25], ["Nb", "2a", 0, 0, 0], ["Nb", "4f", "1/3", "2/3", 0.5019], ["S", "12i", 0.0015, 0.3336, 0.3701]], "relaxed_in": "r²SCAN", "starting_structure": "a calculated one from the Materials Project"}, "ground_state": {"method": "r²SCAN", "program": "our DFT code", "energy_above_hull_meV_per_atom": 0, "magnetic_order": "antiferromagnetic"}, "notes_on_the_results": {"notes": ["The remaining notes are on the crystal's structure and ground state.", "In its magnetic order, a distortion shifts atoms by up to 0.01 Å, which is averaged out in the structure that is given."]}, "run_times": {"this_property": ["Our DFT code, r²SCAN single point with Bader charges (40 atoms, 250 k-points, spin-polarised): 4.8 min on 16 vCPUs (AMD EPYC)."]}}